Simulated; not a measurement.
{"title": "Dissociative adsorption, on bare amorphous InGaZnO₄: SiH(NMe₂)₃ dissociates at its bond to NMe₂", "sort": "dissociative adsorption", "process": "Steps of this sort occur in chemical vapour and atomic layer deposition. These molecules and this surface are one of many combinations that were calculated for comparison, and need not be a working process.", "equation": "SiH(NMe₂)₃ → SiH(NMe₂)₂* + NMe₂*", "notation": "A star marks what is bound to the surface. NMe₂ is dimethylamido.", "surface": "bare amorphous InGaZnO₄", "molecules": ["SiH(NMe₂)₃, tris(dimethylamino)silane (3DMAS)"], "series": [{"series": "on several surfaces: SiH(NMe₂)₃ dissociates at its bond to NMe₂", "what_changes": "the surface", "here": "bare amorphous InGaZnO₄"}, {"series": "on bare amorphous InGaZnO₄: a precursor of Si dissociates at its bond to NMe₂", "what_changes": "the rest of the precursor", "here": "SiH(NMe₂)₃"}], "method": {"slab": "The slab was cut from a glass that the learned potential PET-MAD-S 1.6 quenched from the melt, and that r²SCAN+rVV10 relaxed to zero stress. Its lower part is held, and carries three split water molecules. That potential placed the water, and annealed the slab, and r²SCAN+rVV10 then chose among several forms. This is one patch of 1.2 nm² of one glass, whose sites differ from each other and from other patches'. For this record DFT relaxed all but the 49 held atoms of the slab's 93 (Ga₁₂In₁₂Zn₁₂H₆O₅₁), in a periodic cell of 10.83 by 10.76 Å at 88° (1.16 nm²) that is 30 Å high. Any DFT that went into making the slab beforehand, as for its lattice constants, was done in our DFT code, another plane-wave PAW code.", "dft": "Plane-wave PAW DFT in VASP 6.6.1, with a cutoff of 500 eV, the Γ point alone, Gaussian smearing of 0.01 eV and a dipole correction. Each gas is one molecule in a box, at the same cutoff. The PAW datasets are VASP's C_GW_new, Ga_d, H_GW, In_d, N_GW_new, O_GW_new, Si and Zn_GW, whose projectors are applied in real space on slabs. Structures were converged on r²SCAN+rVV10's own forces, to 0.03 eV/Å unless a doubt says otherwise, by our optimiser, in which a learned potential only chooses the next point. Each energy is then a single point from a fresh start, with its total moment held at a whole number. Where a closed shell on a slab had orbitals that polarise easily, or a narrow gap, a start with opposed moments was tried too, and a triplet if that won, if the gap was narrow or, in r²SCAN+rVV10, if one atom had filled and empty levels close together. A molecule with a small gap was tried at other total moments. Other methods began from r²SCAN+rVV10's moments, and on a slab kept an open shell's total. The lowest state is given, and that search can miss a lower one. The values in HSE06-D3(BJ), rev-vdW-DF2 and RPBE are such single points on r²SCAN+rVV10's structures, and not those methods' own minima or saddles. RPBE has no dispersion term, so can put a state that dispersion binds, as it does a large adsorbed molecule, far too high. Short launches in RPBE start each run, seed its spins, and print the charges of r²SCAN+rVV10's orbitals, which they then hold still. Their energies and forces, of which VASP can warn, aren't used.", "search": "Paths were searched with the potential PET-MAD (PET-MAD-S 1.6, learned from r²SCAN without spin), with D3(BJ) added. From 16 choices of reacting atoms it relaxed 213 poses with the bonds half made, tried to climb from 33 of them to saddles, and drove the bonds from 20 other starts, and found 8 paths, repeats included. The choices were of these sorts: with the molecule's Si brought to an O atom bonded to two Ga, and its N to a Zn atom bonded to three O; with the molecule's Si brought to an O atom bonded to one Ga and one In, and its N to an In atom bonded to four O, across the bond between those; with the molecule's Si brought to an O atom bonded to one Ga and one In, and its N to a Ga atom bonded to four O; with the molecule's Si brought to an O atom bonded to two Ga, and its N to a Ga atom bonded to four O, across the bond between those; with the molecule's Si brought to an O atom bonded to two Ga and one Zn, and its N to a Zn atom bonded to three O, across the bond between those; with the molecule's Si brought to an O atom bonded to three Zn, and its N to a Zn atom bonded to three O, across the bond between those; with the molecule's Si brought to an O atom bonded to one Ga and one In, and its N to a Ga atom bonded to four O, across the bond between those; with the molecule's Si brought to an O atom bonded to one Ga, one In and one Zn, and its N to a Zn atom bonded to three O, across the bond between those. A second learned potential made 186 further searches for saddles and relaxed 200 poses of the adsorbed gas. The path that is given began as the second potential's proposal. 6 of the lowest paths were then tried in DFT. The record gives one that runs downhill from the gas if there is one, and otherwise the lowest, preferring those without side reactions. Each saddle has a negative curvature in DFT, and was followed down on both sides. A lower path, or another reaction altogether, may exist. Any barrier between the gas and the path's start wasn't searched for in DFT."}, "known_errors": ["This sort of step missed our check against measurements. Against 2 measured activation energies of water's and methanol's sticking on Si(001), with zero-point terms added, r²SCAN+rVV10 was off by 0.45 eV on average (123% of their mean size), and too low in each. On the same structures the error was 0.27 eV (74%) in HSE06-D3(BJ), 0.33 eV (92%) in rev-vdW-DF2, 0.15 eV (40%) in RPBE. An apparent activation energy of sticking is only a rough measure of the saddle's energy from the gas. No precursor was checked. These checks, and any counts of repeated searches, are from calculations in our DFT code, another code. On our DFT code's structures for 81 cases, VASP's barriers and energies differed from that code's by a mean 0.016 eV in r²SCAN+rVV10 (1.4% of their mean size), by 0.009 eV or less in HSE06-D3(BJ) and RPBE (under 1%), and by 0.031 eV in rev-vdW-DF2 (3%). In the 38 quickest of 64 cases that were repeated whole, r²SCAN+rVV10's values differed by a median 0.013 eV (1%). But three of those searches ended with another path or site, and had values up to fourfold, or 1.5 eV, apart.", "In 97 random steps of this kind, searched with one potential, a second search with twice the tries found a path more than 0.1 eV lower, or one with no barrier, in 16, where barriers averaged 0.9 eV. Three slower ones hadn't ended, and neither search can find a mechanism that wasn't among its routes.", "In our DFT code, a finer k-mesh moved barriers and reaction energies by under 0.01 eV on average (under 1%), and by 0.17 eV at most.", "Energies are electronic ones, extrapolated to no smearing, with no zero-point, thermal or entropy terms and no spin–orbit coupling. They hold for this slab and coverage, and the slab's size wasn't varied for this case."], "doubts": ["Some of these results are doubtful; see the notes after them."], "reacting_bonds": {"site_and_mechanism": "with the molecule's Si brought to an O atom bonded to one Ga and one In, and its N to an In atom bonded to four O, across the bond between those", "bonds_to_form": ["Si94–O82", "N97–In63"], "bonds_to_break": ["Si94–N97"], "bonds_free_to_break_or_stay": ["O82–In63"]}, "outcome": "One saddle was found on the path.", "values": [{"quantity": "barrier", "definition": "The energy of the saddle less that of the adsorbed complex. The path itself starts 1.02 eV above the latter, and no barrier between those two was calculated.", "eV": null}, {"quantity": "saddle's energy from the gas", "definition": "The energy of the saddle less that of the reactants apart. It's negative where the saddle lies below the gas's level.", "eV": null}, {"quantity": "reverse barrier", "definition": "The energy of the saddle less that of the path's end.", "eV": null}, {"quantity": "adsorption energy", "definition": "The energy of the adsorbed complex less that of the reactants apart. It's negative where the gas binds. The value includes a change of the surface's own, in which O66–Ga81 parted. Places near the reacting sites were searched, and DFT also began from the lowest pose of a separate search over the whole face.", "eV": {"r²SCAN+rVV10": -2.86, "HSE06-D3(BJ)": -2.81, "rev-vdW-DF2": -2.42, "RPBE": -0.45}, "agreement": "The slab's 3 methods with dispersion agree on the sign, and span 0.44 eV, or 15% of r²SCAN+rVV10's value. RPBE, without dispersion, has the same sign as r²SCAN+rVV10."}, {"quantity": "reaction energy", "definition": "The energy of the path's end less that of the reactants apart. It's negative where the step releases energy. The product is the minimum in which this path ends, and may not be the lowest.", "eV": {"r²SCAN+rVV10": -1.76, "HSE06-D3(BJ)": -1.68, "rev-vdW-DF2": -1.45, "RPBE": 0.29}, "agreement": "The slab's 3 methods with dispersion agree on the sign, and span 0.31 eV, or 18% of r²SCAN+rVV10's value. RPBE, without dispersion, has the opposite sign to r²SCAN+rVV10."}, {"quantity": "reaction energy to the lowest product found", "definition": "The same equation's energy, to the lowest product of a separate search over sites and conformers, which a learned potential proposed and DFT relaxed. No path to that product was calculated. This case's series take this value. Its route or site, before it relaxed: with the molecule's Si brought to an O atom bonded to one Ga and one In, and its N to a Ga atom bonded to four O, across the bond between those. In it Ga65 is bonded to O53, O54, O77 and N97; O76 is bonded to Si94, In63 and Zn75; Si94 is bonded to H95, O76, N106 and N115; N97 is bonded to C98, C96, Ga65 and In63.", "eV": {"r²SCAN+rVV10": -3.7, "HSE06-D3(BJ)": -3.58, "rev-vdW-DF2": -3.23, "RPBE": -1.32}, "agreement": "The slab's 3 methods with dispersion agree on the sign, and span 0.47 eV, or 13% of r²SCAN+rVV10's value. RPBE, without dispersion, has the same sign as r²SCAN+rVV10."}], "notes": ["No rate is given, since the barrier or the vibrations that were calculated don't support one.", "HSE06-D3(BJ)'s exact exchange is on VASP's coarser grid (PRECFOCK = Fast). "], "states": {"about": "All of these are r²SCAN+rVV10's, unless a key names another method. An atom's number is its place in the cell, and a bonded neighbour is any atom within about 1.3 times the sum of the covalent radii, which at a saddle can be a mere contact. Energies count from the surface before the step, with any arriving gas far away. An imaginary wavenumber is from DFT's curvature along a direction that the optimiser's model gave, so its size is roughly a lower limit. A slab's gap and edges are those of the whole thin slab at its k-points, surface states and underside included, so they aren't the material's own. Where a molecule has no bound empty level, its LUMO is a state of its box. The dipole is the whole cell's, and is positive where its positive end is on top. Bader's charges are from VASP's smooth valence density, in basins that critic2 found, and in tests lay up to 0.23 e from those of our DFT code (about 6% of Si's, and 10% of H's). ", "in_order": [{"state": "the surface before the step", "is": "a minimum", "lengths_Å": {"O82–In63": 2.01}, "bonded_neighbours_Å": {"In63": "O76 1.98, O82 2.01, O68 2.08, O72 2.30", "O82": "Ga84 1.78, In63 2.01"}, "bader_charges_e": {"In63": 1.81, "O82": -1.15}, "gap_eV": {"r²SCAN+rVV10": 1.92, "HSE06-D3(BJ)": 2.99}, "band_edges_from_the_vacuum_eV": {"r²SCAN+rVV10": {"highest_filled": -7.24, "lowest_empty": -5.32}, "HSE06-D3(BJ)": {"highest_filled": -8.03, "lowest_empty": -5.04}}, "dipole_e_Å": -1.21}, {"state": "the arriving gas", "is": "a molecule of SiC₆H₁₉N₃", "lengths_Å": {"Si94–N97": 1.71}, "bonded_neighbours_Å": {"Si94": "H95 1.49, N97 1.71, N115 1.72, N106 1.72", "N97": "C98 1.45, C96 1.45, Si94 1.71"}, "bader_charges_e": {"Si94": 2.98, "N97": -1.55}, "homo_lumo_gap_eV": {"r²SCAN+rVV10": 4.68, "HSE06-D3(BJ)": 5.06}}, {"state": "the adsorbed complex", "is": "a minimum off the path, the lowest that was found with the gas whole, which may lie at another site", "energy_eV": -2.86, "lengths_Å": {"Si94–N97": 1.94, "Si94–O66": 1.7, "N106–Ga81": 1.94}, "bonded_neighbours_Å": {"O66": "Si94 1.70, Zn62 2.01, Ga83 2.23", "Ga81": "O67 1.79, O69 1.86, O79 1.99, N106 1.94", "Si94": "H95 1.52, O66 1.70, N115 1.73, N97 1.94, N106 1.97", "N97": "C96 1.47, C98 1.49, Si94 1.94, Ga83 1.98", "N106": "C105 1.48, C107 1.49, Ga81 1.94, Si94 1.97"}, "bader_charges_e": {"O66": -1.47, "Ga81": 1.88, "Si94": 2.98, "N97": -1.41, "N106": -1.39, "sum over the atoms from the gas": 0.39}, "gap_eV": {"HSE06-D3(BJ)": 2.2}, "dipole_e_Å": -0.42, "other_bonds_since_the_reactants": "Zn62–O66, O66–Si94, Ga81–N106 and Ga83–N97 formed, and O66–Ga81 and O66–Ga83 parted"}, {"state": "the path's start", "is": "a minimum", "energy_eV": -1.85, "lengths_Å": {"Si94–O82": 1.82, "N97–In63": 2.32, "Si94–N97": 1.93, "O82–In63": 2.14}, "other_bonds_since_the_reactants": "Zn62–N106 formed"}, {"state": "the saddle", "is": "a saddle", "lengths_Å": {"Si94–O82": 1.7, "N97–In63": 2.17, "Si94–N97": 2.51, "O82–In63": 2.19}, "angles_deg": {"N97–Si94–O82": 73, "In63–O82–Si94": 113, "Si94–N97–In63": 88, "O82–In63–N97": 73}, "bonded_neighbours_Å": {"In63": "O76 2.00, O68 2.06, O82 2.19, O72 2.51, N97 2.17", "O82": "Si94 1.70, Ga84 1.86, In63 2.19", "Si94": "H95 1.49, O82 1.70, N115 1.71, N106 1.89", "N97": "C98 1.47, C96 1.48, In63 2.17"}, "bader_charges_e": {"In63": 1.81, "O82": -1.45, "Si94": 2.95, "N97": -1.21, "sum over the atoms from the gas": 0.36}, "gap_eV": {"r²SCAN+rVV10": 0.93, "HSE06-D3(BJ)": 1.84}, "dipole_e_Å": -0.43, "other_bonds_since_the_reactants": "Zn62–N106 formed"}, {"state": "the path's end", "is": "a minimum", "energy_eV": -1.76, "lengths_Å": {"Si94–O82": 1.68, "N97–In63": 2.1, "Si94–N97": 3.52, "O82–In63": 2.23}, "bonded_neighbours_Å": {"In63": "O76 2.00, O68 2.06, O82 2.23, N97 2.10", "O82": "Si94 1.68, Ga84 1.91, In63 2.23", "Si94": "H95 1.47, O82 1.68, N115 1.71, N106 1.84", "N97": "C98 1.46, C96 1.46, In63 2.10"}, "bader_charges_e": {"In63": 1.77, "O82": -1.47, "Si94": 2.99, "N97": -1.19, "sum over the atoms from the gas": 0.41}, "gap_eV": {"r²SCAN+rVV10": 0.62, "HSE06-D3(BJ)": 1.53}, "dipole_e_Å": -0.36, "other_bonds_since_the_reactants": "Zn62–N106 formed, and In63–O72 parted"}]}, "structures": {"about": "Positions in Å of the reacting groups and the atoms that hold them, with the vacuum along +z. The slab is periodic in its plane, so two bonded atoms may be printed a cell apart. The minima and saddles are r²SCAN+rVV10's.", "the path's start": "Zn62 -1.57 0.24 15.91; In63 1.94 2.84 16.22; O68 1.55 1.44 14.76; O72 1.26 4.60 14.84; O76 3.87 3.32 16.46; O82 0.38 3.79 17.34; Ga84 -0.06 5.02 16.06; Si94 -0.55 2.43 18.13; H95 -1.78 3.12 17.63; C96 2.16 2.15 19.02; N97 1.19 1.59 18.03; C98 1.51 0.18 17.85; H99 2.13 1.58 19.96; H100 1.92 3.19 19.24; H101 3.18 2.10 18.62; H102 0.76 -0.30 17.22; H103 1.57 -0.37 18.80; H104 2.49 0.07 17.37; C105 -1.39 -0.33 18.88; N106 -1.57 0.75 17.89; C107 -3.01 1.13 18.05; H108 -0.35 -0.63 18.99; H109 -1.97 -1.21 18.59; H110 -1.75 -0.01 19.87; H111 -3.62 0.21 18.04; H112 -3.36 1.77 17.24; H113 -3.16 1.64 19.00; C114 -0.26 2.03 20.94; N115 -0.69 2.81 19.81; C116 -1.31 4.05 20.20; H117 0.18 1.08 20.63; H118 -1.11 1.80 21.61; H119 0.48 2.56 21.55; H120 -0.61 4.69 20.76; H121 -1.65 4.61 19.33; H122 -2.18 3.88 20.85", "the path's end": "Zn62 -1.65 0.21 15.76; In63 2.18 2.44 16.60; O68 1.37 1.37 15.04; O72 1.07 4.42 14.61; O76 3.73 3.68 16.33; O82 0.22 3.34 17.18; Ga84 -0.08 4.78 15.95; Si94 -0.93 2.44 18.00; H95 -2.25 2.97 17.62; C96 2.95 2.36 19.42; N97 2.41 1.43 18.43; C98 3.26 0.25 18.37; H99 2.97 1.89 20.41; H100 2.32 3.25 19.49; H101 3.98 2.70 19.20; H102 2.92 -0.46 17.61; H103 3.25 -0.28 19.34; H104 4.32 0.48 18.15; C105 -0.09 -0.37 18.07; N106 -1.14 0.63 17.76; C107 -2.37 0.26 18.53; H108 0.80 -0.18 17.48; H109 -0.49 -1.36 17.84; H110 0.20 -0.36 19.12; H111 -2.66 -0.76 18.27; H112 -3.18 0.94 18.28; H113 -2.18 0.31 19.61; C114 -0.09 1.98 20.68; N115 -0.81 2.73 19.67; C116 -1.33 4.00 20.17; H117 0.55 1.23 20.23; H118 -0.78 1.51 21.40; H119 0.57 2.65 21.25; H120 -0.52 4.67 20.48; H121 -1.92 4.50 19.40; H122 -1.99 3.84 21.03"}, "notes_on_the_results": {"doubts": ["The path's start lies 1.02 eV above the adsorbed complex. No path up to it was converged, so a higher saddle may lie there. Or a much easier way may start from that complex."]}, "run_times": ["search for the step's paths with the learned potential PET-MAD and D3(BJ) (122 atoms): 7,200 s on 16 vCPUs (AMD EPYC).", "first guesses at the step's saddles with the learned potential PET-MAD and D3(BJ) (122 atoms): 412 s on 16 vCPUs (Intel Xeon).", "searches for saddles and their ends with a learned potential, and not DFT, 3 runs (122 atoms): 45 to 617 s each on one shared H100.", "turning groups about their bonds, with no energies: 3 s on 4 vCPUs (AMD EPYC).", "relaxations with a learned potential, and not DFT, 2 runs (122 atoms): 38 to 55 s each on one shared H100.", "checks of the proposed structures with the learned potential PET-MAD and D3(BJ), 2 runs (122 atoms): 32 to 349 s each on 8 vCPUs (AMD EPYC).", "r²SCAN+rVV10 relaxation in VASP, with the learned potential PET-MAD choosing the steps, 11 runs (93 to 122 atoms): 1,095 to 3,975 s each on 32 vCPUs (AMD EPYC, Intel Xeon).", "r²SCAN+rVV10 single point in VASP, after a rough start in RPBE, 13 runs (93 to 122 atoms): 441 to 1,319 s each on 32 vCPUs (AMD EPYC, Intel Xeon).", "r²SCAN+rVV10 relaxation of a molecule in VASP, with the learned potential PET-MAD choosing the steps (29 atoms): 1,168 s on 8 vCPUs (AMD EPYC).", "r²SCAN+rVV10 single point of a molecule in VASP, after a rough start in RPBE (29 atoms): 243 s on 8 vCPUs (Intel Xeon).", "r²SCAN+rVV10 search for saddles and their ends in VASP, with the learned potential PET-MAD choosing the steps, 2 runs (122 atoms): 7,807 to 25,277 s each on 32 vCPUs (AMD EPYC).", "search for the lowest product with the learned potential PET-MAD and D3(BJ) (122 atoms): 564 s on 16 vCPUs (Intel Xeon).", "rev-vdW-DF2 single point in VASP, after a rough start in RPBE, 5 runs (93 to 122 atoms): 671 to 6,746 s each on 16 vCPUs (AMD EPYC, Intel Xeon).", "RPBE single point in VASP, after a rough start in RPBE, 5 runs (93 to 122 atoms): 485 to 1,157 s each on 16 vCPUs (AMD EPYC, Intel Xeon).", "HSE06-D3(BJ) single point in VASP, after a rough start in RPBE, 5 runs (93 to 122 atoms): 1,161 to 1,698 s each on 32 vCPUs (AMD EPYC, Intel Xeon).", "rev-vdW-DF2 single point of a molecule in VASP, after a rough start in RPBE (29 atoms): 4,608 s on 8 vCPUs (AMD EPYC).", "RPBE single point of a molecule in VASP, after a rough start in RPBE (29 atoms): 1,524 s on 8 vCPUs (AMD EPYC).", "HSE06-D3(BJ) single point of a molecule in VASP, after a rough start in RPBE (29 atoms): 166 s on 8 vCPUs (Intel Xeon).", "r²SCAN+rVV10 force constants by finite differences in VASP, 4 runs (93 to 122 atoms): 6,184 to 22,316 s each on 32 vCPUs (AMD EPYC, Intel Xeon).", "r²SCAN+rVV10 force constants by finite differences in VASP (29 atoms): 8,255 s on 8 vCPUs (Intel Xeon)."]}